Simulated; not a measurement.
{"formula": "Ba2CuTeO6", "space_group": "I4/mmm", "property": "electric field gradients and quadrupole couplings", "method": {"name": "r²SCAN+U (U = 3 eV on Cu)", "program": "dft", "known_error": "In our tests on 74 crystals, none a known magnet or with a U, 83 quadrupole couplings lay typically 10% from the measured ones, but small ones can be far off, and in four salts with nearly degenerate d orbitals Fe's Mössbauer splittings were mostly 1.6 to 3 times too large."}, "notes": ["The gradients are for atoms at rest. Vzz is the tensor's principal value of largest size. A coupling is the size of eQVzz/h, for the isotope's tabulated quadrupole moment Q (Stone, IAEA, INDC(NDS)-0833, 2021). A site's number counts its element's sites in the structure's order.", "Spin–orbit coupling is left out, which can move the gradients at and beside Te. In our tests it moved some heavy elements' by next to nothing, and Bi's in Bi₂Se₃ by over half.", "The gradients are those of the magnetic state, whose order, uneven filling of the orbitals or slight distortion can give a site a gradient or an asymmetry that the structure's symmetry forbids. Where it makes a site's atoms differ, the largest is given. An NQR line leaves out the hyperfine field of that order, which would split it.", "The remaining notes are on the crystal's structure and ground state.", "In our tests on ten oxides and oxychlorides of divalent Cu, the gap in r²SCAN with a U missed measured ones by 0.4 eV on average, and was from 1.0 too narrow to 0.4 too wide.", "r²SCAN+U can choose the wrong magnetic order, or give one to a crystal that really has none.", "With a U, an order of the d orbitals can distort a crystal far more than it really does."], "caution": "The crystal's structure or ground state is in some doubt; see the notes after the results.", "values": {"sites": {"Ba": {"Vzz_1e21_V_per_m2": 0.47, "asymmetry": 0.0, "isotope": "137Ba", "quadrupole_coupling_size_MHz": 2.67, "highest_NQR_line_MHz": 1.33}, "Cu": {"Vzz_1e21_V_per_m2": -19.7, "asymmetry": 0.01, "Vzz_axis": "along c", "isotope": "63Cu", "quadrupole_coupling_size_MHz": 105, "highest_NQR_line_MHz": 52.5}, "Te": {"Vzz_1e21_V_per_m2": -12.0, "asymmetry": 0.0}, "O1": {"Vzz_1e21_V_per_m2": 12.7, "asymmetry": 0.0, "isotope": "17O", "quadrupole_coupling_size_MHz": 7.86, "highest_NQR_line_MHz": 2.36}, "O2": {"Vzz_1e21_V_per_m2": 14.1, "asymmetry": 0.09, "isotope": "17O", "quadrupole_coupling_size_MHz": 8.72, "highest_NQR_line_MHz": 2.61}}}, "structure": {"cell": {"a": 5.597, "c": 8.698}, "sites": [["Ba", "4d", 0, 0.5, 0.25], ["Cu", "2a", 0, 0, 0], ["Te", "2b", 0, 0, 0.5], ["O", "4e", 0, 0, 0.2807], ["O", "8h", 0.2532, 0.2532, 0]], "relaxed_in": "r²SCAN+U (U = 3 eV on Cu)", "starting_structure": "a calculated one from the Open Quantum Materials Database"}, "ground_state": {"method": "r²SCAN+U", "program": "dft", "energy_above_hull_meV_per_atom": 7, "magnetic_order": "antiferromagnetic"}, "notes_on_the_results": {"notes": ["By Löwdin's projections, Cu's d orbitals hold 9.23 electrons, and dxy + dx²−y² − (dxz + dyz)/2 − dz² is −0.69, with z along the axis of Vzz. These counts move charge from anions to cations, so they compare only between sites with like neighbours, and to about 0.03 electron. A positive imbalance makes Vzz more positive, but uneven p orbitals, which aren't counted, often outweigh it.", "The remaining notes are on the crystal's structure and ground state.", "The crystal's relaxation began in space group Fm-3m with 10 atoms in the primitive cell, and didn't keep that symmetry.", "The crystal lies 7 meV per atom above another structure of this formula, one from the Materials Project in space group P-1.", "The electrons with a U may settle in several states, and this is the lowest that a search found in this cell."]}, "run_times": {"this_property": ["r²SCAN+U single point with electric field gradients (20 atoms, 216 k-points, spin-polarised): 32 s on 16 vCPUs (Intel Xeon).", "r²SCAN+U single point (20 atoms, 216 k-points, spin-polarised): 54 s on 16 vCPUs (Intel Xeon).", "Together these used 23 vCPU-minutes."]}}